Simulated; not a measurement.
{"formula": "Li2MnNpO6", "space_group": "R3", "property": "relaxed structure and formation energy", "method": {"name": "r²SCAN", "program": "dft", "known_error": "On compounds of Pa to Cm in our tests, with or without rVV10, it missed over 50 measured formation enthalpies by 0.07 to 0.08 eV per atom and 147 volumes by 2.2% on average."}, "notes": ["A learned potential took the relaxation's first steps, and DFT finished it. No distortion of lower symmetry was looked for, except any that an order of spins or orbitals brings, so the crystal may be unstable against one.", "The values with spin–orbit coupling rest on a further run, with no atom moved and the spins started along c. All the others leave it out. With Pa to Cm we haven't tested the coupling's effect on the formation energy against measurement, and it can differ much between functionals and between programs.", "The hull is built from a list of measured and predicted phases of these elements, in the same method. Most of those were relaxed by a learned potential and then loosely by DFT, which in a few left the potential's cell as it was.", "In our tests the cohesive energies of 22 transition metals missed by 0.4 eV per atom on average, and a compound carries its elements' errors in proportion.", "In our tests the cohesive energies of Th to Cm missed by up to 1 eV per atom.", "A label such as Li1 counts that element's sites, in the structure's order.", "Our list of phases has no other structure of this formula, so none was compared.", "A partly filled 5f shell has several states in r²SCAN, and a calculation can end in one that is up to 0.1 eV per atom above the lowest, with another gap and another ranking of the magnetic orders.", "The moments on neptunium are the spins alone, without the orbital moment, which opposes the spin and is usually as large or larger. The real moments on neptunium, and their order, may be quite different, or they may vanish.", "Neptunium has no stable isotope, so this crystal is radioactive.", "r²SCAN can choose the wrong magnetic order, or give one to a crystal that really has none."], "caution": "Some of these results are doubtful; see the notes after them.", "values": {"formation_energy_eV_per_atom": -2.492, "energy_above_hull_meV_per_atom": 61, "cohesive_energy_eV_per_atom": 5.27, "band_gap_eV": 1.28, "gap_is_direct": false, "least_direct_gap_eV": 1.34, "density_g_per_cm3": 6.45, "volume_Å3_per_atom": 10.35, "magnetic_order": "ferromagnetic", "kind_of_order_is_decided_in_this_method": true, "net_moment_μB_per_formula_unit": 4.0, "formation_energy_with_spin_orbit_eV_per_atom": -2.523, "band_gap_with_spin_orbit_eV": 1.19, "dimensions_of_bonding": 3, "is_polar": true, "nearest_neighbours_Å": {"Mn–O": 1.89, "Li–O": 1.98, "Np–O": 2.05}, "neighbours": {"Li1": "6 O (3 at 2.01 and 3 at 2.32 Å) [LiO₆ octahedron, uneven bonds, angles 68 to 112°]", "Li2": "6 O (3 at 1.98 and 3 at 2.34 Å) [LiO₆ octahedron, uneven bonds, angles 75 to 114°]", "Mn": "6 O (3 at 1.89 and 3 at 1.90 Å) [MnO₆ octahedron, angles 87 to 93°]", "Np": "6 O (3 at 2.05 and 3 at 2.07 Å) [NpO₆ octahedron, angles 87 to 94°]", "O1": "1 Mn at 1.89 Å, 2 Li at 2.01 and 2.34 Å and 1 Np at 2.07 Å", "O2": "1 Mn at 1.90 Å, 2 Li at 1.98 and 2.32 Å and 1 Np at 2.05 Å"}, "shortest_distances_of_other_pairs_Å": {"Li–Mn": 2.92, "Li–Np": 2.93, "Mn–Np": 3.72, "Li–Li": 3.73}, "lowest_mixture_of_other_formulas": [{"formula": "Li4Mn5O12", "space_group": "C2/c", "share_of_atoms": 0.42, "formation_energy_eV_per_atom": -2.17, "structure_is_from": "the Materials Project"}, {"formula": "Li2NpO4", "space_group": "Pnma", "share_of_atoms": 0.42, "formation_energy_eV_per_atom": -2.779, "structure_is_by_analogy": true}, {"formula": "NpO3", "space_group": "I4/mcm", "share_of_atoms": 0.16, "formation_energy_eV_per_atom": -2.971, "structure_is_by_analogy": true}], "energy_above_that_mixture_meV_per_atom": 61}, "structure": {"cell": {"a": 5.127, "c": 13.638}, "sites": [["Li", "3a", 0, 0, 0], ["Li", "3a", 0, 0, 0.5004], ["Mn", "3a", 0, 0, 0.214], ["Np", "3a", 0, 0, 0.7152], ["O", "9b", 0.0066, 0.6287, 0.9565], ["O", "9b", 0.0529, 0.3604, 0.7961]], "relaxed_in": "r²SCAN", "before_relaxation": {"source": "a calculated one from the Alexandria database", "space_group": "P1", "cell": {"a": 5.185, "b": 5.253, "c": 5.525, "alpha": 62.09, "beta": 89.38, "gamma": 62.48}, "sites": [["Li", "1a", 0, 0, 0], ["Li", "1a", 0.434, 0.0393, 0.4745], ["Mn", "1a", 0.2463, 0.4529, 0.8472], ["Np", "1a", 0.7476, 0.451, 0.3514], ["O", "1a", 0.034, 0.2921, 0.1205], ["O", "1a", 0.1254, 0.3037, 0.631], ["O", "1a", 0.3713, 0.5592, 0.102], ["O", "1a", 0.4899, 0.5847, 0.6051], ["O", "1a", 0.6644, 0.9062, 0.1351], ["O", "1a", 0.8335, 0.996, 0.5948]]}}, "notes_on_the_results": {"notes": ["The crystal's relaxation began in space group P1 with 10 atoms in the primitive cell, and ended within 0.03 Å of the higher symmetry of space group R3.", "Through its 6 O, Li1 shares a face with 1 Mn, edges with 3 Np, and corners with 6 Li (Li–O–Li 118 to 120°) and 3 Mn. Through its 6 O, Li2 shares a face with 1 Np, edges with 3 Mn, and corners with 6 Li (Li–O–Li 118 to 120°) and 3 Np. Through its 6 O, Mn shares a face with 1 Li, edges with 3 Li, and corners with 3 Li and 6 Np. Through its 6 O, Np shares a face with 1 Li, edges with 3 Li, and corners with 3 Li and 6 Mn.", "The formation energy is relative to bcc Li, antiferromagnetic δ-Mn (lower in r²SCAN than its usual form), α-Np and O₂ molecules.", "The gap depends on the magnetic order: on the k-points of the final runs in r²SCAN, an order with opposed spins at +1.5 meV per Mn or Np atom has a gap about 0.3 eV wider than the given order's.", "The band gap is indirect, from the zone-boundary point k = (0, 0, 1.5) to the zone-boundary point k = (0.5, 0, 0.5). Both edges of the gap belong to the majority spin. The least direct gap within one spin lies at the zone-boundary point k = (0.5, 0, 0.5). r²SCAN puts the filled 5f levels of neptunium too high and the empty ones too low, so the real gap may be much wider than r²SCAN's, as it was by 1.5 to 2 eV in our tests of three dioxides. Here k is in the reciprocal axes of the conventional cell."]}, "run_times": {"relaxation_and_ground_state": ["The learned potential PET-OMat, first guess at the structure, which DFT may not use (10 atoms): 8 s on 4 vCPUs (AMD EPYC).", "r²SCAN single point, 8 runs: from 13 s (10 atoms, 98 k-points, light settings) to 51 s (10 atoms, 100 k-points, spin-polarised) on 4 vCPUs (Intel Xeon), summing to 3.6 min.", "r²SCAN single point, 30 runs (spin-polarised): from 6 s (20 atoms, 49 k-points, light settings) to 78 s (20 atoms, 126 k-points, light settings) on 16 vCPUs, summing to 14 min.", "r²SCAN relaxation, 6 runs (spin-polarised): from 38 s (20 atoms, 60 k-points, 3 steps) to 5.6 min (10 atoms, 180 k-points, 14 steps) on 16 vCPUs, summing to 16 min.", "r²SCAN single point with band energies, 2 runs (10 atoms, 8×8×8 k-mesh, spin-polarised): 17 s (bands at 90 k-points) and 30 s (bands at 10 k-points) on 16 vCPUs.", "r²SCAN single point with band energies (10 atoms, 4×4×4 k-mesh, bands at 13 k-points, spin-polarised): 38 s on 4 vCPUs (Intel Xeon).", "r²SCAN+SOC single point with band energies (10 atoms, 4×4×4 k-mesh, bands at 13 k-points): 1.8 min on 4 vCPUs (Intel Xeon).", "Together these used 8.7 vCPU-hours."]}}